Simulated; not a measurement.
{"formula": "WSi2O6", "space_group": "C2/c", "property": "refractive index and optical absorption", "method": {"name": "r²SCAN+U by independent particles, moved to HSE06's gap, without excitons, local fields, phonons or spin–orbit coupling", "program": "dft", "known_error": "We have no test on magnets, and in our tests on 54 other crystals with direct gaps over 1.2 eV, it missed the refractive index measured below the gap by 3% on average."}, "notes": ["Those differ slightly, which adds to the error of any difference between the runs, and can by itself fail a check.", "In a magnet one shift for all transitions is crude, and those within an ion's own shell, which colour many such crystals, are missing. If p, d or f levels of W form a band edge, spin–orbit coupling mixes them, which can brighten a weak or forbidden transition, though not one that parity forbids, and can shrink the spread between polarisations.", "Spin–orbit coupling, which is left out, may change the gap and this spectrum.", "The onsets share the error of HSE06's gap. In our one test on a magnet of a 4d or 5d metal HSE06's gap was about 2 eV wider than the measured one, and in 44 magnetic insulators of 3d metals it missed by 0.7 eV on average.", "Coordinates of k are in the reciprocal axes of the conventional cell.", "The remaining notes are on the crystal's structure and ground state.", "The gap in r²SCAN+U may be too narrow, but a U on Mo or W can also open a gap in a crystal that is really a metal.", "The magnetic orders were compared without spin–orbit coupling, which is strong on W, and can change which is lowest.", "r²SCAN+U can choose the wrong magnetic order, or give one to a crystal that really has none."], "caution": "Some of these results are doubtful; see the notes after them.", "structure": {"cell": {"a": 9.724, "b": 9.093, "c": 5.373, "beta": 110.65}, "sites": [["W", "4e", 0, 0.1061, 0.25], ["Si", "8f", 0.1933, 0.4187, 0.2457], ["O", "8f", 0.1237, 0.0641, 0.6352], ["O", "8f", 0.1397, 0.2516, 0.2082], ["O", "8f", 0.1387, 0.4977, 0.4636]], "relaxed_in": "r²SCAN+U (U = 3 eV on W)", "starting_structure": "a calculated one from the Alexandria database"}, "values": {"refractive_index_at_long_wavelengths": 1.83, "electronic_permittivity": 3.34, "refractive_index_at_589_nm": 1.92, "refractive_index_at_589_nm_by_polarisation": {"at 4° from c": 1.89, "along b": 1.93, "nearly perpendicular to the bc plane": 1.96}, "birefringence_at_long_wavelengths": 0.024, "birefringence_at_589_nm": 0.074, "abbe_number": null, "onset_of_direct_absorption_at_1_per_μm_eV": 1.85, "onset_above_band_gap_eV": 0.14, "onset_of_direct_absorption_at_10_per_μm_eV": 4.87, "direct_absorption_at_589_nm_per_μm": 3.0, "efficiency_of_an_ideal_solar_cell_0.5_μm_thick_by_direct_absorption_percent": 15.9}, "ground_state": {"method": "r²SCAN+U", "program": "dft", "energy_above_hull_meV_per_atom": 84, "magnetic_order": "ferromagnetic", "kind_of_order_is_decided_in_this_method": false}, "notes_on_the_results": {"notes": ["Every transition is moved down by 0.21 eV, which makes the least direct gap 1.72 eV, as in HSE06. That is also its band gap.", "The transition across r²SCAN+U's least direct gap, at a point near k = (0, 0.37, 0), is forbidden or nearly so: its Kane energy 2|p|²/m is under 0.01 eV. No transition at that point up to 3.0 eV higher has a mean Kane energy of 1 eV.", "Some polarisation reaches 1 per μm at 1.83 eV, and at 2.12 eV all of them do, a spread of 0.29 eV. The first polarisation lies at 7° from c and the last nearly perpendicular to the bc plane, 88° apart.", "Up to 9 eV, the mean ε₂, smoothed, has peaks of 0.60 at 2.2 eV and 1.7 at 6.3 eV.", "Light of 589 nm lies above the direct gap, so the index there is the real part of a complex one, which we haven't tested and which can change fast with the wavelength. The mean index doesn't rise from 656 nm to 486, where it is 1.94 and 1.77, so it has no Abbe number.", "Sunlight (AM1.5G) offers 22.0 mA/cm² above the band gap of 1.72 eV, of which a film 500 nm thick on a mirror, with no reflection at its front, absorbs 12.3. With only the radiative loss of a perfect absorber with that gap, a film's efficiency would be 15.9%.", "HSE06 can hold up moments and open a false gap in a compound of a 4d or 5d metal that is really a metal, as many ruthenates and molybdates are.", "The remaining notes are on the crystal's structure and ground state.", "Started from a learned potential's guess instead, DFT relaxes the crystal into another form, with space group C2/c and 11.99 Å³ per atom, which is 10 meV per atom lower.", "One compound that might be among its lowest competing phases, W₈O₂₁ (from the Materials Project, space group Pbam, with 116 atoms in its primitive cell), went uncalculated, so the energy above the hull may be too low.", "Another structure of this formula, one from the Materials Project in space group C2/c too, with much the same sites but 3% smaller in volume, lies 10 meV per atom below the crystal.", "The magnetic order is undecided, since the lowest states are too close to rank with confidence.", "The gap depends on the order: in r²SCAN+U and on the same k-points, another state, with opposed spins and no net moment, has a gap that is 0.06 eV wider.", "A U works against bonds between atoms of Mo or W, and favours moments in their place: in our tests with r²SCAN, it removed the pairs of MoO₂'s measured structure, and took the real La₂Mo₂O₇ from 9 to 67 meV per atom above the hull. Here such atoms have moments and lie near enough to bond, so those moments, the structure and any gap may be false, and the crystal may seem more stable than it is."]}, "run_times": {"this_property": ["HSE06 single point with band energies (18 atoms, 36 k-points, bands at 7 k-points, spin-polarised): 38 s on 16 vCPUs (AMD EPYC).", "PBEsol+U single point, 2 runs (18 atoms, 12 k-points, spin-polarised): 6 to 8 s each on 4 vCPUs (AMD EPYC).", "PBEsol+U search for the lowest filling of the orbitals (18 atoms, 12 k-points, spin-polarised, light settings): 31 s on 4 vCPUs (AMD EPYC).", "HSE06 single point with band energies (18 atoms, 36 k-points, bands at 7 k-points, spin-polarised): 2.9 min on 16 vCPUs (AMD EPYC).", "r²SCAN+U single point with independent-particle optics, 2 runs (18 atoms, 192 k-points, spin-polarised): 16 s (1 k-point for the optics, 36 empty bands) and 7.0 min (61 empty bands) on 16 vCPUs (AMD EPYC).", "Together these used 2.9 vCPU-hours."]}}